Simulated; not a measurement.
{"formula": "Pb2(SeO4)F2", "space_group": "C2/c", "property": "orbital make-up of the electronic states", "method": {"name": "r²SCAN, with Löwdin's projections of the states", "program": "our DFT code", "known_error": "In our tests on 61 crystals, our DFT code and VASP agreed within 0.05 eV on a centre and 1 point on a share nine times in ten, but another choice of orbitals often changes a share by 10 to 60% of itself, and typically moves a centre by 0.1 eV, or by 0.3 for an early metal's d and 0.7 for a metal's p."}, "notes": ["Our DFT code projects the states on free atoms' orbitals, made orthogonal by Löwdin's method, and our own script averages over energy, so counts and shares are approximate.", "A shell's centre is the mean energy of the middle 80% of its filled states, over all its element's atoms, and its marks are the means around their 10% and 90% points. Its count includes its share of the bonds, so a formally empty shell has one too.", "What a shell has below the lowest energy that is counted, as in the 2s bands of N, O and F, is left out, so its count can be short.", "Energies are from the valence-band top, and states are counted down to −12 eV, or −17 for Pb 6s. A shell may have gaps between its marks, so its centre is a mean and needn't be a level. Weight in a distant band can pull a mark far out, and the centre too.", "The shares of the highest filled and the lowest empty state are means over any states that are degenerate with them. Those within 0.3 eV can differ, since a flatter band nearby can outweigh that state.", "The rest of the states lies in shells that aren't named, such as most elements' outer s, or in no orbital, as between the atoms.", "These states are calculated without spin–orbit coupling, which would split Pb 6p and Se 4p.", "The remaining notes are on the crystal's structure and ground state.", "The gap in r²SCAN is typically 20 to 30% too narrow, by our tests.", "With spin–orbit coupling a gap in r²SCAN is usually too narrow, so it needn't be nearer the real one than the gap without."], "structure": {"cell": {"a": 14.172, "b": 4.613, "c": 8.825, "beta": 108.74}, "sites": [["Pb", "8f", 0.1606, 0.0108, 0.0781], ["Se", "4e", 0, 0.4592, 0.25], ["O", "8f", 0.0072, 0.2448, 0.4043], ["O", "8f", 0.1016, 0.3431, 0.7922], ["F", "8f", 0.2472, 0.4508, 0.6198]], "relaxed_in": "r²SCAN", "starting_structure": "a calculated one from the Open Quantum Materials Database"}, "values": {"filled_shells": {"Pb 6s": {"electrons_per_atom": 1.9, "centre_eV": -5.09, "lower_mark_eV": -7.4, "upper_mark_eV": -0.8}, "Pb 6p": {"electrons_per_atom": 0.7, "centre_eV": -3.85, "lower_mark_eV": -6.7, "upper_mark_eV": -1.9}, "Se 4p": {"electrons_per_atom": 1.4, "centre_eV": -5.84, "lower_mark_eV": -7.0, "upper_mark_eV": -4.2}, "O 2p": {"electrons_per_atom": 4.9, "centre_eV": -2.84, "lower_mark_eV": -6.6, "upper_mark_eV": -1.1}, "F 2p": {"electrons_per_atom": 5.6, "centre_eV": -3.24, "lower_mark_eV": -5.0, "upper_mark_eV": -1.7}}, "shares_within_0.3_eV_of_the_valence_band_top_percent": {"O 2p": 48, "Pb 6s": 28, "F 2p": 21, "Pb 6p": 2, "the rest": 1}, "shares_within_0.3_eV_of_the_conduction_band_bottom_percent": {"Pb 6p": 43, "O 2p": 24, "F 2p": 3, "Pb 6s": 1, "Se 4p": 1, "the rest": 29}, "shares_of_the_highest_filled_state_percent": {"O 2p": 49, "Pb 6s": 28, "F 2p": 20, "Pb 6p": 1, "the rest": 1}, "shares_of_the_lowest_empty_state_percent": {"Pb 6p": 43, "O 2p": 24, "Pb 6s": 3, "the rest": 30}}, "ground_state": {"method": "r²SCAN", "program": "our DFT code", "energy_above_hull_meV_per_atom": 0, "magnetic_order": "none"}, "run_times": {"this_property": ["Our DFT code, r²SCAN single point with density of states (18 atoms, 108 k-points, 1,183-point k-mesh for the density of states): 38 s on 16 vCPUs (AMD EPYC)."]}}